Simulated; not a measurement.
{"formula": "EuICl", "space_group": "Pnma", "property": "effective masses", "method": {"name": "r²SCAN+rVV10 without spin–orbit coupling or phonons, as the bare bands' conductivity masses, averaged over each edge's carriers at 300 K", "program": "The DFT code and BoltzTraP2 26.3.1", "known_error": "We have no test on magnets or on bands as narrow as its holes', whose masses depend strongly on the functional, and whose real carriers often hop as small polarons."}, "notes": ["A carrier's mass is the harmonic mean over directions.", "The distance to the next band is the least at one k-point, among the states within 0.1 eV of the edge.", "A density-of-states mass is that of one band with both spins which would hold as many carriers.", "Spin–orbit coupling on its heavy atoms can change the masses markedly.", "Spin–orbit coupling splits a degenerate valence top, and can make the holes' density-of-states mass lighter.", "The moments are held in their order, which a real crystal may have lost at 300 K. Another order, even of nearly the same energy, can halve or double a heavy mass.", "Values are capped at 50 mₑ. A heavier mass is only rough, and the interpolation's noise can make it far too light.", "r²SCAN+rVV10 puts europium's filled 4f states too high, so the holes here may be theirs where a real crystal's aren't.", "Coordinates of k are in the reciprocal axes of the conventional cell.", "The remaining notes are on the crystal's structure and ground state.", "r²SCAN can make the volume of a compound of divalent Eu 5% too small.", "r²SCAN puts europium's filled 4f states too high, so the real gap may be much wider than r²SCAN's.", "With spin–orbit coupling a gap in r²SCAN+rVV10 is usually too narrow, so it needn't be nearer the real one than the gap without.", "r²SCAN+rVV10 can choose the wrong magnetic order, or give one to a crystal that really has none."], "caution": "Some of these results are doubtful; see the notes after them.", "structure": {"cell": {"a": 8.128, "b": 4.646, "c": 9.375}, "sites": [["Eu", "4c", 0.2165, 0.25, 0.1227], ["I", "4c", 0.4741, 0.25, 0.8312], ["Cl", "4c", 0.3566, 0.25, 0.4359]], "relaxed_in": "r²SCAN+rVV10", "starting_structure": "a calculated one from the Materials Project"}, "values": {"electron_mass_mₑ": 0.51, "electron_masses_by_direction_mₑ": {"along b": 0.46, "along a": 0.51, "along c": 0.58}, "electron_density_of_states_mass_mₑ": 0.32, "effective_density_of_conduction_states_at_300_K_per_cm3": 4.5e+18, "conduction_bottom_at": "Γ", "distance_to_the_next_conduction_band_of_its_spin_eV": 0.62, "distance_to_the_conduction_bottom_of_the_other_spin_eV": 0.41, "hole_mass_mₑ": "over 50", "hole_masses_by_direction_mₑ": {"along b": "over 50", "along a": "over 50", "along c": "over 50"}, "hole_density_of_states_mass_mₑ": "over 50", "valence_top_at": "zone-boundary point k = (0.5, 0, 0)", "distance_to_the_next_valence_band_of_its_spin_eV": 0.0, "distance_to_the_valence_top_of_the_other_spin_eV": 2.64}, "ground_state": {"method": "r²SCAN+rVV10", "program": "dft", "energy_above_hull_meV_per_atom": 0, "magnetic_order": "ferromagnetic"}, "notes_on_the_results": {"notes": ["The valence band comes within 0.02 eV of its top at Γ too.", "Holes, whose edge lies at the zone-boundary point k = (0.5, 0, 0): 180 mₑ along b, 390 along a and 450 along c, with a harmonic mean of 290. Their band comes within 0.02 eV of that edge at Γ, where the gap counts as direct. Their density-of-states mass, that of one band with both spins which would hold as many carriers as all their valleys do, is 52 mₑ. Two bands of one spin meet at the edge, to within 5 meV. The other spin's edge lies about 2.64 eV lower.", "The gap of these bands, 1.08 eV, is well under HSE06's, 3.11, so their edges may be other states than the real ones, or have other shapes.", "The interpolation failed our checks on a uniform k-mesh of 168 points, so these masses are from one of 400, with any finer points near the band edges.", "A check of the slopes at some points suggests that the interpolation makes the holes about 9% too heavy."]}, "run_times": {"this_property": ["r²SCAN+rVV10 single point with band energies, 13 runs (12 atoms, 112 k-points, spin-polarised): from 23 s (bands at 57 k-points) to 1.9 min (bands at 320 k-points) on 16 vCPUs, summing to 10 min.", "BoltzTraP2, band interpolation and Boltzmann transport, 2 runs (12 atoms, 30 bands): 7 s (172 irreducible k-points) and 48 s (476 irreducible k-points) on 4 vCPUs (AMD EPYC).", "Together these used 2.8 vCPU-hours."]}}